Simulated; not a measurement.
{"formula": "C11H8IN3O", "space_group": "P-1", "property": "spin–orbit splittings at the band edges", "method": {"name": "r²SCAN with spin–orbit coupling", "program": "dft", "known_error": "In our tests on 11 semiconductors with no atom heavier than tellurium, r²SCAN's split-off energies were typically 5% under the measured ones (in Carrier and Wei, arXiv:cond-mat/0403409), while its gaps are usually too narrow, and its spin splittings have had only one test against measurement (Sakano et al., arXiv:1205.3005)."}, "notes": ["The bands, and so the gap, were made self-consistent with spin–orbit coupling, with no atom moved.", "The crystal has an inversion, which with time reversal keeps every level twofold, so no band's spins are split.", "Coordinates of k are in the reciprocal axes of the conventional cell.", "The remaining notes are on the crystal's structure and ground state.", "In a crystal of molecules, the gap in r²SCAN+rVV10 was typically 35 to 45% narrower than by G₀W₀ in our tests."], "values": {"r²SCAN_gap_without_the_coupling_eV": 2.25, "r²SCAN_gap_with_the_coupling_eV": 2.22, "valence_top_at": "near k = (0.08, −0.15, 0.46)", "conduction_bottom_at": "near k = (0.13, 0.38, 0.54)", "valence_spin_splitting_meV": 0, "valence_spin_splitting_coefficient_α_eV_Å": 0, "conduction_spin_splitting_meV": 0, "conduction_spin_splitting_coefficient_α_eV_Å": 0}, "structure": {"cell": {"a": 5.887, "b": 7.419, "c": 12.852, "alpha": 80.42, "beta": 84.88, "gamma": 68.51}, "sites": [["C", "2i", 0.0167, 0.0048, 0.2107], ["C", "2i", 0.0418, 0.518, 0.2202], ["C", "2i", 0.0856, 0.905, 0.3112], ["C", "2i", 0.0909, 0.1242, 0.6147], ["C", "2i", 0.17, 0.5919, 0.6441], ["C", "2i", 0.1694, 0.4006, 0.8382], ["C", "2i", 0.1799, 0.6998, 0.5356], ["C", "2i", 0.2269, 0.9237, 0.8158], ["C", "2i", 0.3365, 0.0468, 0.6416], ["C", "2i", 0.3814, 0.5105, 0.7027], ["C", "2i", 0.4045, 0.947, 0.7414], ["H", "2i", 0.1556, 0.0221, 0.1529], ["H", "2i", 0.1664, 0.3226, 0.9174], ["H", "2i", 0.176, 0.2583, 0.4702], ["H", "2i", 0.2125, 0.5315, 0.1875], ["H", "2i", 0.2755, 0.8463, 0.3309], ["H", "2i", 0.4045, 0.1127, 0.2395], ["H", "2i", 0.4737, 0.0688, 0.5842], ["H", "2i", 0.4495, 0.4751, 0.3311], ["O", "2i", 0.3692, 0.721, 0.4983], ["N", "2i", 0.0367, 0.2303, 0.5138], ["N", "2i", 0.0418, 0.4227, 0.3175], ["N", "2i", 0.3817, 0.4141, 0.7999], ["I", "2i", 0.3343, 0.7838, 0.9685]], "relaxed_in": "r²SCAN+rVV10", "starting_structure": "a measured one from the Crystallography Open Database"}, "ground_state": {"method": "r²SCAN+rVV10", "program": "dft", "energy_above_hull_meV_per_atom": 281, "magnetic_order": "none"}, "notes_on_the_results": {"notes": ["Without the coupling, neither edge is a threefold level that lies clear of the other bands, so no split-off energy is given.", "The remaining notes are on the crystal's structure and ground state.", "Its volume ends 7% smaller than in the measured structure from which it began. The calculation leaves out thermal and zero-point expansion."]}, "run_times": {"this_property": ["r²SCAN single point, 2 runs (48 atoms): 5 s (24 k-points) and 13 s (100 k-points) on 16 vCPUs (AMD EPYC).", "r²SCAN single point with band energies, 3 runs (48 atoms, 24 k-points): from 9 s (bands at 30 k-points) to 14 s (bands at 70 k-points) on 16 vCPUs (AMD EPYC), summing to 36 s.", "r²SCAN+SOC single point with band energies (48 atoms, 24 k-points, with a search for the band edges over many further k-points): 27 s on 16 vCPUs (AMD EPYC).", "Together these used 22 vCPU-minutes."]}}